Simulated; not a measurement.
{"formula": "BaCuCrF7", "space_group": "C2", "property": "band gap", "method": {"name": "HSE06, without phonons or spin–orbit coupling", "program": "dft", "known_error": "In our tests on 44 magnetic insulators of 3d metals, HSE06 missed the measured gap, mostly an edge of absorption, by 0.7 eV on average, and was usually too wide."}, "notes": ["Whether the gap is direct is judged in the zone of the magnetic cell, which is twice as large as the crystal's primitive cell and folds its bands.", "Excitations within a partly filled d shell can absorb light far below this gap.", "The remaining notes are on the crystal's structure and ground state.", "r²SCAN+U can choose the wrong magnetic order, or give one to a crystal that really has none."], "caution": "The crystal's structure or ground state is in some doubt; see the notes after the results.", "structure": {"cell": {"a": 10.636, "b": 9.872, "c": 5.636, "beta": 118.63}, "sites": [["Ba", "2a", 0, 0, 0], ["Ba", "2b", 0, 0.3681, 0.5], ["Cu", "4c", 0.1846, 0.5818, 0.123], ["Cr", "4c", 0.1897, 0.7949, 0.6329], ["F", "2a", 0, 0.5022, 0], ["F", "2b", 0, 0.8766, 0.5], ["F", "4c", 0.1215, 0.7398, 0.2686], ["F", "4c", 0.1274, 0.2273, 0.2628], ["F", "4c", 0.131, 0.1394, 0.7641], ["F", "4c", 0.1334, 0.6301, 0.7325], ["F", "4c", 0.246, 0.8845, 0.9727], ["F", "4c", 0.2461, 0.9584, 0.5226]], "relaxed_in": "r²SCAN+U (U = 1 eV on Cr)", "starting_structure": "a guess, made by putting other elements into another crystal's structure, and relaxing or resizing it with learned potentials"}, "values": {"band_gap_eV": 4.34, "gap_type": "direct", "least_direct_gap_eV": 4.34, "sizes_of_the_largest_moments_within_atomic_spheres_μB": {"Cr": 2.39, "Cu": 0.81}}, "ground_state": {"method": "r²SCAN+U", "program": "dft", "energy_above_hull_meV_per_atom": 2, "band_gap_eV": 1.37, "magnetic_order": "antiferromagnetic", "kind_of_order_is_decided_in_this_method": false}, "notes_on_the_results": {"notes": ["The remaining notes are on the crystal's structure and ground state.", "The magnetic order is undecided, since the lowest states are too close to rank with confidence."]}, "run_times": {"this_property": ["HSE06 single point with band energies (40 atoms, 16 k-points, bands at 6 k-points, spin-polarised): 2.1 min on 32 vCPUs (Intel Xeon)."]}}